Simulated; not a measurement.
{"formula": "Ti3Ir2Pt", "space_group": "P4/mmm", "property": "magnetic ground state among collinear orders", "method": {"name": "r²SCAN", "program": "dft", "known_error": "On metals with no moment on V to Ni or in an f shell in our tests, it told rightly whether a magnet has a net moment or is an antiferromagnet in 4 of 7, gave moments to 7 of 18 that have no magnetic order, and made weak magnets' moments several times too large. Its competing phases and elements may have used any of our builds. Put on one zero, their energies agreed within 0.13 meV per atom in nine of ten, but about one magnetic run in fifty ended in another state."}, "notes": ["The moments are spins alone, and a site's is that within a sphere whose radius is about 0.4 of its atom's shortest bond.", "A label such as Ti1 counts that element's sites, in the structure's order.", "The values with spin–orbit coupling rest on a further run, with no atom moved and the spins started along c. All the others leave it out.", "r²SCAN can give a metal moments that are too large, or that the real one lacks, and can choose the wrong order."], "caution": "Some of these results are doubtful; see the notes after them.", "values": {"magnetic_order": "antiferromagnetic", "kind_of_order_is_decided_in_this_method": false, "net_moment_μB_per_formula_unit": 0.0, "site_moments_μB": {"Ti1": [0.08, -0.08], "Ti2": [0.44, -0.44]}, "with_spin_orbit": {"sizes_of_spin_moments_μB": {"Ti": {"from": 0.05, "to": 0.44}}}, "without_it_on_the_same_k_points": {"sizes_of_spin_moments_μB": {"Ti": {"from": 0.06, "to": 0.44}}}, "list_of_orders": [{"order": "the ground state's order (spins opposed in none of the Ti2–Ti2 pairs at 2.89 Å, all at 3.82 Å and none at 6.99 Å)", "energy_meV_per_magnetic_atom": -1.4}, {"order": "parallel spins", "energy_meV_per_magnetic_atom": 0}, {"order": "spins opposed in none of the Ti2–Ti2 pairs at 2.89 Å, all at 3.82 Å and all at 6.99 Å", "energy_meV_per_magnetic_atom": 0.8}, {"order": "spins opposed in none of the Ti2–Ti2 pairs at 2.89 Å, none at 3.82 Å and all at 6.99 Å", "energy_meV_per_magnetic_atom": 2.3}]}, "structure": {"cell": {"a": 2.893, "c": 10.818}, "sites": [["Ti", "1a", 0, 0, 0], ["Ti", "2g", 0, 0, 0.3235], ["Ir", "2h", 0.5, 0.5, 0.1577], ["Pt", "1d", 0.5, 0.5, 0.5]], "relaxed_in": "r²SCAN", "starting_structure": "a calculated one from the Alexandria database"}, "ground_state": {"method": "r²SCAN", "program": "dft", "energy_above_hull_meV_per_atom": 24}, "notes_on_the_results": {"notes": ["By their coarse meshes of k-points, the list's energies can be several meV off.", "The magnetic order is undecided, since the lowest states are too close to rank with confidence. One of them has a net moment of 1.0 μB per formula unit, and the values are for another. Spins are parallel out to 2.89 Å, and opposed in all of the Ti2–Ti2 pairs at 3.82 Å and in none at 4.09 Å. The spins form (001) layers 3.8 to 7.0 Å apart, two up and two down.", "This is the lowest state found from 15 collinear starts. The list's distances and energies, per magnetic atom, are from rougher runs with fewer k-points, on the structure relaxed from parallel spins. With the two compared states relaxed and with the full k-points, this state lies 1.8 meV per magnetic atom below parallel spins. The list leaves out further states, from +13.7 up. The atoms that count as magnetic here are 2/3 of the Ti."]}}